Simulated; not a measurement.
{"material": "amorphous Ti₀.₈Sc₀.₂O₁.₆₃N₀.₁₈ on Si₃Ge", "family": "amorphous insulators on silicon, germanium and other cubic channels", "design": {"channel": "Si3Ge", "host": "Ti", "guest": "Sc", "share": 0.2, "nitrogen": 0.1}, "what": "one periodic stack of amorphous Ti₀.₈Sc₀.₂O₁.₆₃N₀.₁₈ and Si₃Ge(001), with two interfaces", "formula": "Sc9Ti35Ge24N9O86Si64", "method": "A stack is periodic, with two abrupt interfaces on Si₃Ge(001), and has no native oxide, interlayer, hydrogen or fixed charge. The insulator has just enough extra anions to take the electrons of the faces' cut bonds. The channel is an unstrained, ordered cell of eight atoms, and not a random alloy. The insulator was melted and quenched between the faces by the learned potential PET-MAD, with every mass set to 25 u, under restraints that keep the channel whole, its back bonds free of anions, the anions apart and the film unpolarised. Then r²SCAN relaxed it for up to about eight steps at one k-point, with the channel's inner planes held, and lined up the two sides by the potentials at their atoms. The insulator's edges are medians over 6 cells of the glass alone, which PET-MAD quenched and r²SCAN relaxed. They are from PBE0 with 1/ε∞ of exact exchange, in one snapshot of PET-MAD's zero-point and 300 K vibrations. The channel's edges are HSE06's at r²SCAN's lattice, with the valence edge raised as spin–orbit coupling raises r²SCAN's. The code is our DFT code, but for the channel's lattice and spin–orbit shift and the glass's ε∞, which are VASP's.", "check_against_measurements": {"summary": "This method failed its check, against internal photoemission from one group on 12 channels and photoemission from seven groups on silicon. Between channels, a change in the insulator's conduction edge over the channel's valence edge was 0.68 eV off (root mean square), where 0.5 was allowed and predicting no change gives 0.70. A change of insulator was 0.69 eV off for electrons, against 0.64, and 0.87 for holes, against 0.92. Without silica, both were about twice as far off as predicting no change. Against internal photoemission, the conduction edges of insulators other than silica lay 0.5 eV too low on silicon, on average, and 0.5 eV too high on germanium. Barriers for holes were 0.7 eV too high on average, and Al₂O₃'s and HfO₂'s on silicon 0.9 to 2.3 eV too high. Nine of the alloy channels weren't compared, SiGe among them. The channel's gap, which the barrier for electrons subtracts, is unchecked, as are the density, the permittivity and the bonds.", "properties": {}}, "caveats": ["The potential feels no long-range field, and it sets where the ions near the interface end up, and so the interface's dipole. Melting eight pairs again in r²SCAN moved their mean barriers by up to 0.7 eV, and the standard errors leave that out.", "A stack has a gap if r²SCAN gives it over 0.3 eV at its one k-point. The others are averaged in, and the mean is unsound if they are the majority.", "By our own rule, a cell is partly crystallised if its cations' strongest Bragg peak is over half a perfect crystal's. Glassy ones have 0.15 to 0.4 of it, and some lie between.", "The hybrid's gaps of these glasses can miss those of real films by about 2 eV either way. Silica's is 9.9 eV against a measured 8.9 (Afanas'ev and Stesmans, 2000)."], "against_photoemission": "This very pair wasn't compared. In the check's TiO₂ on Si, the barrier for holes is 1.13 eV above one group's measured value. Nitrogen moves the valence edge, and this design may miss by another amount.", "this_stack": {"electron_barrier_ev": 0.445, "hole_barrier_ev": 2.703, "r2scan_gap_at_one_k_point_ev": 0.318}, "mean_of_all_stacks": {"electron_barrier_ev": null, "hole_barrier_ev": null, "percent_with_a_gap": 30.0}, "partly_crystallised": false, "strongest_bragg_peak_of_the_cations": 0.236, "mean_atom_of_the_channel_faces": {"bonds_to_insulator_anions": 1.938, "bonds_to_insulator_cations": 0.125, "bonds_along_the_face": 0.0, "share_with_under_four_bonds": 0.062}, "largest_force_left_ev_angstrom": 0.215, "quench_ps": 13.8, "structure_from_learned_potential": {"lattice_angstrom": [[10.99, 0.0, 0.0], [0.0, 10.99, 0.0], [0.0, 0.0, 31.246]], "sites_fractional": [["Si", 0.0181, 0.0231, 0.4376], ["Si", 0.2317, 0.2213, 0.4366], ["Si", 0.036, 0.5221, 0.4436], ["Si", 0.2246, 0.7438, 0.4366], ["Si", 0.5083, 0.0253, 0.4437], ["Si", 0.7083, 0.2337, 0.4488], ["Si", 0.5046, 0.5231, 0.4411], ["Si", 0.7321, 0.7088, 0.4464], ["Ge", 0.1251, 0.373, 0.3973], ["Si", 0.3761, 0.1207, 0.394], ["Ge", 0.1128, 0.8769, 0.3929], ["Si", 0.3756, 0.6371, 0.3963], ["Ge", 0.6133, 0.373, 0.3995], ["Si", 0.865, 0.1356, 0.402], ["Ge", 0.625, 0.8698, 0.4047], ["Si", 0.8779, 0.6171, 0.4004], ["Si", 0.9935, 0.25, 0.3538], ["Ge", 0.2494, 0.9975, 0.3503], ["Si", 0.9912, 0.7441, 0.352], ["Ge", 0.2534, 0.5019, 0.3526], ["Si", 0.4977, 0.2494, 0.3517], ["Ge", 0.75, 0.9998, 0.3558], ["Si", 0.5032, 0.7553, 0.3531], ["Ge", 0.749, 0.4955, 0.3542], ["Si", 0.1236, 0.1264, 0.3078], ["Si", 0.3764, 0.3736, 0.3078], ["Si", 0.1236, 0.6264, 0.3078], ["Si", 0.3764, 0.8736, 0.3078], ["Si", 0.6236, 0.1264, 0.3078], ["Si", 0.8764, 0.3736, 0.3078], ["Si", 0.6236, 0.6264, 0.3078], ["Si", 0.8764, 0.8736, 0.3078], ["Si", 0.9986, 0.0014, 0.2648], ["Si", 0.2514, 0.2486, 0.2648], ["Si", 0.9986, 0.5014, 0.2648], ["Si", 0.2514, 0.7486, 0.2648], ["Si", 0.4986, 0.0014, 0.2648], ["Si", 0.7514, 0.2486, 0.2648], ["Si", 0.4986, 0.5014, 0.2648], ["Si", 0.7514, 0.7486, 0.2648], ["Ge", 0.1236, 0.3736, 0.2208], ["Si", 0.3764, 0.1264, 0.2208], ["Ge", 0.1236, 0.8736, 0.2208], ["Si", 0.3764, 0.6264, 0.2208], ["Ge", 0.6236, 0.3736, 0.2208], ["Si", 0.8764, 0.1264, 0.2208], ["Ge", 0.6236, 0.8736, 0.2208], ["Si", 0.8764, 0.6264, 0.2208], ["Si", 0.9986, 0.2486, 0.1759], ["Ge", 0.2514, 0.0014, 0.1759], ["Si", 0.9986, 0.7486, 0.1759], ["Ge", 0.2514, 0.5014, 0.1759], ["Si", 0.4986, 0.2486, 0.1759], ["Ge", 0.7514, 0.0014, 0.1759], ["Si", 0.4986, 0.7486, 0.1759], ["Ge", 0.7514, 0.5014, 0.1759], ["Si", 0.1236, 0.1264, 0.1319], ["Si", 0.3764, 0.3736, 0.1319], ["Si", 0.1236, 0.6264, 0.1319], ["Si", 0.3764, 0.8736, 0.1319], ["Si", 0.6236, 0.1264, 0.1319], ["Si", 0.8764, 0.3736, 0.1319], ["Si", 0.6236, 0.6264, 0.1319], ["Si", 0.8764, 0.8736, 0.1319], ["Si", 0.9968, 0.9983, 0.0875], ["Si", 0.2535, 0.2499, 0.0883], ["Si", 0.9963, 0.5022, 0.0866], ["Si", 0.2497, 0.7505, 0.0874], ["Si", 0.5022, 0.9958, 0.0874], ["Si", 0.7527, 0.2494, 0.0885], ["Si", 0.4943, 0.5023, 0.0883], ["Si", 0.7541, 0.7499, 0.0868], ["Ge", 0.1307, 0.3793, 0.0444], ["Si", 0.3785, 0.1231, 0.045], ["Ge", 0.1162, 0.8668, 0.0417], ["Si", 0.3727, 0.6271, 0.0433], ["Ge", 0.6174, 0.3693, 0.0466], ["Si", 0.8754, 0.1258, 0.0438], ["Ge", 0.6306, 0.8737, 0.0413], ["Si", 0.8733, 0.6269, 0.0396], ["Si", 0.0232, 0.2326, 0.0034], ["Ge", 0.2299, 0.0182, 0.9998], ["Si", 0.0117, 0.7306, 0.9913], ["Ge", 0.2389, 0.5135, 0.9905], ["Si", 0.5174, 0.2266, 0.0001], ["Ge", 0.7303, 0.0296, 0.9922], ["Si", 0.5173, 0.7301, 0.999], ["Ge", 0.7119, 0.5189, 0.9985], ["Ti", 0.0595, 0.4485, 0.5494], ["N", 0.6181, 0.6084, 0.4636], ["O", 0.4147, 0.9477, 0.688], ["O", 0.9125, 0.1547, 0.5297], ["O", 0.4046, 0.9408, 0.8715], ["O", 0.9873, 0.3043, 0.8505], ["O", 0.304, 0.5138, 0.6488], ["O", 0.7404, 0.4549, 0.9463], ["Ti", 0.1908, 0.6771, 0.7894], ["O", 0.4915, 0.5412, 0.8121], ["Ti", 0.9958, 0.4812, 0.8347], ["O", 0.2675, 0.9694, 0.9481], ["O", 0.566, 0.7498, 0.5448], ["O", 0.5639, 0.9091, 0.7526], ["O", 0.9763, 0.8892, 0.6554], ["Ti", 0.0577, 0.1425, 0.8437], ["O", 0.9296, 0.4011, 0.6995], ["O", 0.8196, 0.0939, 0.7196], ["N", 0.1844, 0.0326, 0.5402], ["N", 0.0094, 0.4816, 0.7709], ["O", 0.1066, 0.6232, 0.9761], ["O", 0.2231, 0.0341, 0.632], ["Ti", 0.0656, 0.4944, 0.7179], ["Ti", 0.6633, 0.636, 0.5226], ["O", 0.2105, 0.1274, 0.8612], ["Ti", 0.8093, 0.2677, 0.546], ["O", 0.2937, 0.2676, 0.4805], ["O", 0.1136, 0.5779, 0.5785], ["O", 0.0827, 0.7915, 0.7713], ["O", 0.0373, 0.1242, 0.599], ["Ti", 0.0691, 0.0352, 0.6562], ["O", 0.0175, 0.1708, 0.6831], ["Ti", 0.3773, 0.3911, 0.6116], ["N", 0.6031, 0.6246, 0.9732], ["O", 0.7281, 0.5256, 0.6592], ["O", 0.8025, 0.0649, 0.6351], ["O", 0.4458, 0.3956, 0.7252], ["O", 0.1787, 0.3234, 0.5545], ["O", 0.7197, 0.6116, 0.8739], ["O", 0.4419, 0.2909, 0.5512], ["Ti", 0.3017, 0.9175, 0.5231], ["O", 0.8349, 0.8563, 0.7695], ["O", 0.446, 0.6448, 0.7155], ["O", 0.3312, 0.7445, 0.8054], ["O", 0.9165, 0.386, 0.5658], ["O", 0.5459, 0.4241, 0.8879], ["O", 0.7026, 0.3058, 0.7097], ["O", 0.023, 0.4725, 0.4921], ["O", 0.1189, 0.1311, 0.9866], ["O", 0.4868, 0.6824, 0.8878], ["Ti", 0.7917, 0.2904, 0.8315], ["Ti", 0.6535, 0.0784, 0.6117], ["O", 0.8019, 0.9715, 0.945], ["N", 0.5219, 0.3852, 0.6399], ["O", 0.7862, 0.7258, 0.4961], ["Sc", 0.999, 0.0962, 0.7458], ["O", 0.4663, 0.0124, 0.5768], ["O", 0.5564, 0.1542, 0.7385], ["Sc", 0.5797, 0.2564, 0.9158], ["O", 0.755, 0.293, 0.6147], ["Ti", 0.4464, 0.0283, 0.7412], ["Ti", 0.2621, 0.2637, 0.7525], ["Ti", 0.7181, 0.1676, 0.7564], ["O", 0.4245, 0.4736, 0.4815], ["O", 0.3481, 0.504, 0.5671], ["O", 0.1372, 0.5933, 0.8369], ["Ti", 0.3718, 0.095, 0.6568], ["Sc", 0.4918, 0.3631, 0.8269], ["O", 0.1063, 0.9678, 0.7112], ["O", 0.3107, 0.2369, 0.6203], ["O", 0.4294, 0.9927, 0.4892], ["O", 0.9792, 0.6547, 0.6989], ["Ti", 0.3526, 0.851, 0.9197], ["Ti", 0.8478, 0.4257, 0.7537], ["Ti", 0.498, 0.8394, 0.5872], ["Ti", 0.6709, 0.438, 0.6158], ["O", 0.2543, 0.8167, 0.4808], ["O", 0.6483, 0.2982, 0.8015], ["Sc", 0.5233, 0.7921, 0.6938], ["O", 0.1874, 0.7516, 0.6585], ["O", 0.7693, 0.5715, 0.7505], ["Ti", 0.6993, 0.9008, 0.7939], ["Ti", 0.1883, 0.1566, 0.5828], ["O", 0.8155, 0.8931, 0.8516], ["Sc", 0.2607, 0.6558, 0.605], ["N", 0.622, 0.1412, 0.9732], ["O", 0.4593, 0.3056, 0.9618], ["O", 0.7026, 0.7713, 0.6938], ["O", 0.1273, 0.1205, 0.4485], ["O", 0.6726, 0.1496, 0.558], ["O", 0.8351, 0.7182, 0.6271], ["Ti", 0.6022, 0.5695, 0.91], ["Ti", 0.0819, 0.7939, 0.6964], ["O", 0.9145, 0.9069, 0.5688], ["Ti", 0.7617, 0.621, 0.8155], ["O", 0.7576, 0.2642, 0.888], ["O", 0.9837, 0.5185, 0.8938], ["O", 0.6571, 0.9064, 0.6094], ["Ti", 0.5341, 0.2869, 0.6951], ["O", 0.478, 0.1959, 0.8654], ["O", 0.9819, 0.9593, 0.4829], ["N", 0.6014, 0.1326, 0.4659], ["O", 0.9117, 0.6705, 0.8219], ["O", 0.3368, 0.3111, 0.7997], ["O", 0.5429, 0.1429, 0.6509], ["Ti", 0.9024, 0.9252, 0.9014], ["Sc", 0.844, 0.2315, 0.6706], ["Ti", 0.3662, 0.0834, 0.8471], ["O", 0.0338, 0.8331, 0.8668], ["O", 0.4638, 0.7491, 0.6321], ["O", 0.2025, 0.3899, 0.7178], ["O", 0.6727, 0.5087, 0.562], ["N", 0.822, 0.4537, 0.822], ["O", 0.9717, 0.7876, 0.9449], ["Sc", 0.8827, 0.3781, 0.9174], ["O", 0.1349, 0.6317, 0.449], ["Sc", 0.0838, 0.6795, 0.9003], ["O", 0.1249, 0.1978, 0.7753], ["Ti", 0.3456, 0.5246, 0.7069], ["O", 0.7547, 0.3079, 0.4921], ["Ti", 0.8042, 0.6534, 0.6835], ["Ti", 0.9613, 0.8483, 0.8135], ["Ti", 0.0006, 0.0156, 0.5376], ["O", 0.4515, 0.8189, 0.9654], ["O", 0.6312, 0.7485, 0.8117], ["O", 0.2484, 0.7328, 0.911], ["Ti", 0.8354, 0.8757, 0.6185], ["Ti", 0.4762, 0.6901, 0.8293], ["O", 0.7054, 0.0654, 0.8028], ["O", 0.3581, 0.0494, 0.7892], ["O", 0.001, 0.0178, 0.8057], ["O", 0.8669, 0.2508, 0.7762], ["Sc", 0.5134, 0.1323, 0.5277], ["O", 0.9594, 0.3017, 0.9645], ["O", 0.976, 0.0699, 0.8878], ["N", 0.3526, 0.1712, 0.7069], ["O", 0.3269, 0.8075, 0.5666], ["Ti", 0.3419, 0.3838, 0.5207], ["O", 0.2098, 0.6104, 0.7344]]}, "structure_after_r2scan": {"lattice_angstrom": [[10.99, 0.0, 0.0], [0.0, 10.99, 0.0], [0.0, 0.0, 31.246]], "sites_fractional": [["Si", 0.0252, 0.0246, 0.4347], ["Si", 0.239, 0.2198, 0.4339], ["Si", 0.0442, 0.5227, 0.4417], ["Si", 0.2334, 0.7437, 0.4383], ["Si", 0.5188, 0.0269, 0.4392], ["Si", 0.7201, 0.2333, 0.4438], ["Si", 0.5116, 0.5241, 0.4402], ["Si", 0.7386, 0.7076, 0.4449], ["Ge", 0.1317, 0.3742, 0.3961], ["Si", 0.3823, 0.1208, 0.3918], ["Ge", 0.1209, 0.8742, 0.3932], ["Si", 0.3807, 0.6383, 0.3966], ["Ge", 0.6178, 0.3747, 0.3982], ["Si", 0.8716, 0.1348, 0.3995], ["Ge", 0.6314, 0.8679, 0.4037], ["Si", 0.8842, 0.6171, 0.3997], ["Si", 0.9979, 0.2521, 0.3526], ["Ge", 0.2518, 0.9985, 0.3494], ["Si", 0.9949, 0.7458, 0.3516], ["Ge", 0.2574, 0.5055, 0.3519], ["Si", 0.5003, 0.252, 0.3504], ["Ge", 0.7523, 0.0003, 0.3544], ["Si", 0.5052, 0.7559, 0.3525], ["Ge", 0.7522, 0.4984, 0.3532], ["Si", 0.1236, 0.1264, 0.3078], ["Si", 0.3764, 0.3736, 0.3078], ["Si", 0.1236, 0.6264, 0.3078], ["Si", 0.3764, 0.8736, 0.3078], ["Si", 0.6236, 0.1264, 0.3078], ["Si", 0.8764, 0.3736, 0.3078], ["Si", 0.6236, 0.6264, 0.3078], ["Si", 0.8764, 0.8736, 0.3078], ["Si", 0.9986, 0.0014, 0.2648], ["Si", 0.2514, 0.2486, 0.2648], ["Si", 0.9986, 0.5014, 0.2648], ["Si", 0.2514, 0.7486, 0.2648], ["Si", 0.4986, 0.0014, 0.2648], ["Si", 0.7514, 0.2486, 0.2648], ["Si", 0.4986, 0.5014, 0.2648], ["Si", 0.7514, 0.7486, 0.2648], ["Ge", 0.1236, 0.3736, 0.2208], ["Si", 0.3764, 0.1264, 0.2208], ["Ge", 0.1236, 0.8736, 0.2208], ["Si", 0.3764, 0.6264, 0.2208], ["Ge", 0.6236, 0.3736, 0.2208], ["Si", 0.8764, 0.1264, 0.2208], ["Ge", 0.6236, 0.8736, 0.2208], ["Si", 0.8764, 0.6264, 0.2208], ["Si", 0.9986, 0.2486, 0.1759], ["Ge", 0.2514, 0.0014, 0.1759], ["Si", 0.9986, 0.7486, 0.1759], ["Ge", 0.2514, 0.5014, 0.1759], ["Si", 0.4986, 0.2486, 0.1759], ["Ge", 0.7514, 0.0014, 0.1759], ["Si", 0.4986, 0.7486, 0.1759], ["Ge", 0.7514, 0.5014, 0.1759], ["Si", 0.1236, 0.1264, 0.1319], ["Si", 0.3764, 0.3736, 0.1319], ["Si", 0.1236, 0.6264, 0.1319], ["Si", 0.3764, 0.8736, 0.1319], ["Si", 0.6236, 0.1264, 0.1319], ["Si", 0.8764, 0.3736, 0.1319], ["Si", 0.6236, 0.6264, 0.1319], ["Si", 0.8764, 0.8736, 0.1319], ["Si", 0.9945, 0.0014, 0.0876], ["Si", 0.2521, 0.2491, 0.089], ["Si", 0.9936, 0.5048, 0.0875], ["Si", 0.2438, 0.7557, 0.0881], ["Si", 0.4983, 0.9975, 0.0884], ["Si", 0.7517, 0.2512, 0.0893], ["Si", 0.4937, 0.5029, 0.09], ["Si", 0.7529, 0.7507, 0.0877], ["Ge", 0.1151, 0.3648, 0.0453], ["Si", 0.3705, 0.1197, 0.0452], ["Ge", 0.1142, 0.8737, 0.0411], ["Si", 0.3793, 0.6377, 0.0462], ["Ge", 0.6107, 0.3663, 0.0487], ["Si", 0.8725, 0.1291, 0.0437], ["Ge", 0.6293, 0.8773, 0.0435], ["Si", 0.8673, 0.623, 0.0405], ["Si", 0.0101, 0.2294, 0.9984], ["Ge", 0.2249, 0.0232, 0.9976], ["Si", 0.0078, 0.7305, 0.997], ["Ge", 0.2194, 0.5298, 0.011], ["Si", 0.5083, 0.2254, 0.0037], ["Ge", 0.7235, 0.0345, 0.9967], ["Si", 0.5201, 0.7377, 0.0009], ["Ge", 0.7026, 0.5138, 0.0018], ["Ti", 0.0682, 0.4393, 0.5457], ["N", 0.6257, 0.6082, 0.4631], ["O", 0.4289, 0.9591, 0.6947], ["O", 0.9379, 0.1629, 0.5265], ["O", 0.4153, 0.9308, 0.8704], ["O", 0.0233, 0.2984, 0.8531], ["O", 0.3348, 0.5201, 0.6447], ["O", 0.7121, 0.4364, 0.9499], ["Ti", 0.1816, 0.6642, 0.7919], ["O", 0.5398, 0.5531, 0.8193], ["Ti", 0.014, 0.4643, 0.8414], ["O", 0.2719, 0.9748, 0.9463], ["O", 0.5922, 0.7398, 0.5483], ["O", 0.5818, 0.9285, 0.7593], ["O", 0.9935, 0.8847, 0.6498], ["Ti", 0.0616, 0.132, 0.855], ["O", 0.9478, 0.3996, 0.706], ["O", 0.8555, 0.0893, 0.7216], ["N", 0.2038, 0.0304, 0.5389], ["N", 0.031, 0.5052, 0.7759], ["O", 0.1096, 0.6235, 0.9822], ["O", 0.2474, 0.0329, 0.6323], ["Ti", 0.0728, 0.5056, 0.7198], ["Ti", 0.6814, 0.6279, 0.5217], ["O", 0.2203, 0.1173, 0.8656], ["Ti", 0.8249, 0.2699, 0.5398], ["O", 0.3041, 0.2622, 0.478], ["O", 0.1243, 0.5716, 0.5716], ["O", 0.0894, 0.7959, 0.7852], ["O", 0.0606, 0.1226, 0.5985], ["Ti", 0.0885, 0.0267, 0.6528], ["O", 0.047, 0.1563, 0.684], ["Ti", 0.4027, 0.3878, 0.6085], ["N", 0.6004, 0.6265, 0.9762], ["O", 0.7565, 0.5237, 0.6568], ["O", 0.8349, 0.0664, 0.6373], ["O", 0.4664, 0.416, 0.7183], ["O", 0.192, 0.3185, 0.5522], ["O", 0.7232, 0.5953, 0.8824], ["O", 0.4544, 0.2839, 0.5487], ["Ti", 0.3291, 0.9182, 0.5241], ["O", 0.8396, 0.8864, 0.776], ["O", 0.4476, 0.6642, 0.7156], ["O", 0.3343, 0.7111, 0.8049], ["O", 0.9229, 0.389, 0.5651], ["O", 0.5209, 0.4317, 0.895], ["O", 0.7226, 0.2914, 0.7064], ["O", 0.0296, 0.4618, 0.4891], ["O", 0.1136, 0.135, 0.9825], ["O", 0.4851, 0.6902, 0.8908], ["Ti", 0.7655, 0.2747, 0.8317], ["Ti", 0.6902, 0.1078, 0.6126], ["O", 0.7956, 0.9679, 0.9505], ["N", 0.5496, 0.3792, 0.6359], ["O", 0.7985, 0.7201, 0.4942], ["Sc", 0.0351, 0.0658, 0.7466], ["O", 0.461, 0.0009, 0.5643], ["O", 0.5744, 0.1668, 0.7408], ["Sc", 0.576, 0.2671, 0.9221], ["O", 0.779, 0.28, 0.6179], ["Ti", 0.4645, 0.0425, 0.746], ["Ti", 0.2747, 0.2806, 0.7502], ["Ti", 0.743, 0.164, 0.7519], ["O", 0.4322, 0.4698, 0.4799], ["O", 0.3646, 0.4976, 0.5643], ["O", 0.1385, 0.5957, 0.8437], ["Ti", 0.3899, 0.0983, 0.6595], ["Sc", 0.4805, 0.3777, 0.8338], ["O", 0.1307, 0.941, 0.7084], ["O", 0.3315, 0.2381, 0.6197], ["O", 0.441, 0.9941, 0.4838], ["O", 0.9875, 0.6538, 0.6929], ["Ti", 0.3563, 0.8513, 0.9208], ["Ti", 0.8669, 0.4353, 0.7637], ["Ti", 0.5219, 0.846, 0.5856], ["Ti", 0.6998, 0.4307, 0.6142], ["O", 0.2711, 0.8156, 0.482], ["O", 0.6324, 0.32, 0.807], ["Sc", 0.5449, 0.8062, 0.6998], ["O", 0.2044, 0.7438, 0.6468], ["O", 0.7602, 0.5562, 0.762], ["Ti", 0.7128, 0.9206, 0.8062], ["Ti", 0.2114, 0.1539, 0.5817], ["O", 0.8118, 0.9106, 0.8587], ["Sc", 0.2744, 0.6447, 0.5951], ["N", 0.6149, 0.1437, 0.9761], ["O", 0.4475, 0.3052, 0.966], ["O", 0.7216, 0.7682, 0.6967], ["O", 0.1324, 0.1227, 0.4468], ["O", 0.6886, 0.1628, 0.5555], ["O", 0.8277, 0.7341, 0.6183], ["Ti", 0.5916, 0.5717, 0.9147], ["Ti", 0.1145, 0.775, 0.6898], ["O", 0.9335, 0.9154, 0.5644], ["Ti", 0.7483, 0.6064, 0.822], ["O", 0.7497, 0.2634, 0.8892], ["O", 0.987, 0.5178, 0.8977], ["O", 0.6797, 0.9417, 0.6], ["Ti", 0.5494, 0.2921, 0.6945], ["O", 0.4773, 0.2026, 0.8691], ["O", 0.9918, 0.9597, 0.4803], ["N", 0.614, 0.1324, 0.4617], ["O", 0.886, 0.6906, 0.824], ["O", 0.3364, 0.346, 0.7975], ["O", 0.5599, 0.1388, 0.6495], ["Ti", 0.9009, 0.924, 0.9097], ["Sc", 0.8798, 0.2362, 0.6736], ["Ti", 0.3755, 0.0812, 0.8516], ["O", 0.0275, 0.8338, 0.8741], ["O", 0.509, 0.7856, 0.6366], ["O", 0.2195, 0.4146, 0.7172], ["O", 0.6915, 0.4931, 0.5594], ["N", 0.8429, 0.4436, 0.8294], ["O", 0.9688, 0.7825, 0.9499], ["Sc", 0.8602, 0.3929, 0.9165], ["O", 0.1415, 0.6324, 0.451], ["Sc", 0.0845, 0.6798, 0.9044], ["O", 0.1455, 0.1956, 0.7651], ["Ti", 0.3556, 0.5401, 0.7029], ["O", 0.7731, 0.308, 0.4862], ["Ti", 0.822, 0.6684, 0.6715], ["Ti", 0.9594, 0.8454, 0.8202], ["Ti", 0.023, 0.0204, 0.5329], ["O", 0.4548, 0.8249, 0.9667], ["O", 0.6392, 0.7644, 0.8191], ["O", 0.2488, 0.7343, 0.9153], ["Ti", 0.8523, 0.8958, 0.613], ["Ti", 0.4854, 0.6989, 0.8324], ["O", 0.7242, 0.096, 0.8079], ["O", 0.3727, 0.0705, 0.7928], ["O", 0.0131, 0.0271, 0.8115], ["O", 0.8611, 0.2641, 0.7778], ["Sc", 0.5303, 0.1299, 0.523], ["O", 0.9491, 0.3055, 0.9606], ["O", 0.979, 0.0674, 0.8994], ["N", 0.3748, 0.1891, 0.707], ["O", 0.3541, 0.7949, 0.5655], ["Ti", 0.3519, 0.3753, 0.5181], ["O", 0.2021, 0.6427, 0.7269]]}, "definitions": "The barrier for holes is the channel's valence edge less the insulator's, and that for electrons is the insulator's conduction edge less the channel's. By our own rule, the glass's valence edge passes over one filled level for every 20 anions, which in oxides usually puts it 0.2 to 0.7 eV under the highest, and with nitrogen can put it further. Its conduction edge passes over up to as many empty levels that are spread over fewer than ten atoms.", "notes_on_the_results": {"why_null": "Most of this design's stacks have no gap, so charge can cross their interfaces and pin the line-up. The mean barriers are left null, as are those of each stack with no gap."}, "run_times": ["r²SCAN and HSE06 on the channel's crystal in our DFT code (8 atoms): 120 s on 16 vCPUs (Intel Xeon).", "melt, quench and vibrations of the glass with PET-MAD, 6 runs (112 atoms): 1,209 to 1,561 s each on 4 vCPUs (Intel Xeon).", "r²SCAN relaxation of the glass in our DFT code, 6 runs (112 atoms): 250 to 831 s each on 16 vCPUs (AMD EPYC, Intel Xeon).", "levels of the glass in our DFT code, once with HSE06 and twice with dielectric-dependent PBE0, 6 runs (112 atoms): 545 to 1,407 s each on 16 vCPUs (AMD EPYC, Intel Xeon).", "melt and quench of the insulator on the channel with PET-MAD, 10 runs (227 atoms): 478 to 1,334 s each on 16 vCPUs (AMD EPYC, Intel Xeon).", "r²SCAN relaxation of the stack in our DFT code, 10 runs (227 atoms): 184 to 626 s each on 16 vCPUs (AMD EPYC, Intel Xeon)."]}